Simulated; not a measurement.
{"formula": "Ra2In2O5", "space_group": "Ima2", "property": "point defect", "of": {"defect": "Sn on In's site", "site": ["In", "4a", 0, 0, 0.4961]}, "method": {"name": "DD-RSH-CAM supercell at one k-point, with the atoms held where r²SCAN left them after a search in PBEsol, and corrected for its size", "program": "VASP 6.6.1, with our DFT code for the band gap and the permittivities, and pydefect 0.10.1 for the correction", "known_error": "Seventeen donors' levels were 0.19 eV from measured ones on average, but the six deeper than 0.1 eV were 0.4 off and the worst 1.7."}, "notes": ["Charges from +1 to −1 were calculated, in a supercell of 72 atoms whose images lie 9.5 Å apart. There, at one mean-value k-point, away from Γ, VASP relaxed eleven defect structures with PBEsol, and then, with r²SCAN, the best at each charge that the defect held. A relaxation stops, often at its first step in the second functional, once it is predicted to gain under 4 meV more in the first or 8 meV in the second, and that gain is counted. One that runs out of steps may have up to 50 meV left. The size correction (after Kumagai and Oba) uses a static permittivity of 13.5 to 16.4 by axis. Of two sites it is on the one that is lowest at a charge of +1, by 0.18 eV in PBEsol. Its other charges were started only there, and on another site its levels may differ.", "Only the nearest neighbours are listed, so longer bonds may be left out.", "The remaining notes are on the crystal's structure and ground state.", "Nearly all the compounds of Ra from which the hull is built are copies of like elements' compounds, so a missing competing phase is likelier than usual.", "The gap of an oxide of Zn, Cd, In or tetravalent Sn in r²SCAN is often half the real one."], "caution": "Some of these results are doubtful; see the notes after them.", "structure": {"cell": {"a": 16.945, "b": 6.203, "c": 6.092}, "sites": [["Ra", "8c", 0.1112, 0.0101, 0], ["In", "4a", 0, 0, 0.4961], ["In", "4b", 0.25, 0.5599, 0.0163], ["O", "4b", 0.25, 0.6521, 0.3433], ["O", "8c", 0.0064, 0.7459, 0.2497], ["O", "8c", 0.1366, 0.0491, 0.4784]], "relaxed_in": "r²SCAN", "starting_structure": "a guess, made by putting other elements into another crystal's structure, with its cell estimated from like compounds, by learned potentials and a fit to DFT's volumes"}, "values": {"host_band_gap_eV": 2.84, "stable_charges": [1, 0], "transition_levels": [{"charges": "+1/0", "above_valence_band_eV": 2.83, "below_conduction_band_eV": 0.01, "kind": "shallow donor"}]}, "ground_state": {"method": "r²SCAN", "program": "our DFT code", "energy_above_hull_meV_per_atom": 10, "magnetic_order": "none"}, "notes_on_the_results": {"notes": ["VASP then ran DD-RSH-CAM on two of the defect's structures and on the perfect cell, with the atoms held. Those are the states that were stable in r²SCAN or might become so, and the hybrid hasn't tested any other charge. The valence-band top is the perfect cell's highest level, moved by r²SCAN's step from its k-point to the true top, and the gap of 2.8 eV is DD-RSH-CAM's by our DFT code. These values leave out spin–orbit coupling, which hardly changes the ground state's gap. DD-RSH-CAM's share of exact exchange falls from 100% at short range to 23% at long range, which is the inverse of the crystal's electronic permittivity, and is half way between at 0.4 Å.", "As the Fermi level rises through the gap, the defect's charge goes from +1 to 0. (+1/0) is shallow: no deeper state of its electron was found, and a hydrogen-like model with a calculated band mass of 0.23 free-electron masses binds it by roughly 0.015 eV. No negative state was found to be stable in the gap.", "Counting from the valence-band top, the study from r²SCAN's energies, in HSE06's gap of 1.9 eV, has (+1/0) shallow, about 0.015 eV from the conduction-band bottom by a hydrogen-like model.", "At a charge of +1, it has 6 O at 2.08 to 2.23 Å, where In had 6 O at 2.17 to 2.34 Å.", "In DD-RSH-CAM some of the charge is in a band at a charge of 0, so that state is left out.", "At a charge of −1 the extra electrons spread widely from each of the search's usual starting structures that settled in PBEsol, whose conduction band lies too low. So four distorted starting structures were relaxed again at a k-point where that band lies 0.81 eV higher. None gave a settled structure with those electrons localised in the gap. A DX centre isn't ruled out.", "These further numbers aren't settled. A state at a charge of 0 isn't counted, since some of the charge is in a band. If it is counted, then by DD-RSH-CAM's own states, at +1 and 0, (+1/0) lies 0.27 eV inside the conduction band. The energy of so spread an electron depends on the cell. At its one k-point, the perfect crystal's lowest empty level lies 0.88 eV above the conduction-band bottom, and the electron gains up to 0.37 eV by exchange with itself.", "A shallow level's depth isn't the hybrid's own, since the model takes its mass and permittivity from the study in r²SCAN. In our tests on nine oxides of Zn, Cd or main-group metals, DD-RSH-CAM's gap was always wider than the measured one, by 0.7 eV on average. So this gap may be too wide, and levels may lie nearer one edge or both than is given."]}, "run_times": {"this_property": ["Our DFT code, r²SCAN DFPT permittivity and Born charges with their ground state (18 atoms, 75 k-points, 192-point k-mesh for the field's response in a reduced basis): 15 min on 16 vCPUs (Intel Xeon).", "Our DFT code, RPA@r²SCAN dielectric matrix at one q-point with its ground state (18 atoms, 4 k-points, 1,336 empty bands, 150 eV screening cutoff): 83 s on 16 vCPUs (Intel Xeon).", "Our DFT code, DD-RSH-CAM single point (18 atoms, 32 k-points): 5.2 min on 16 vCPUs (Intel Xeon).", "Our DFT code, DD-RSH-CAM's screened stand-in single point with band energies (18 atoms, 32 k-points, bands at 1 k-point): 2.9 min on 32 vCPUs (Intel Xeon).", "Our DFT code, r²SCAN single point (18 atoms, 32 k-points): 44 s on 4 vCPUs (Intel Xeon).", "Our DFT code, HSE06 single point with band energies (18 atoms, 32 k-points, bands at 1 k-point): 2.8 min on 32 vCPUs (Intel Xeon).", "Our DFT code, r²SCAN single point with band energies (18 atoms, 64 k-points, bands at 4 k-points): 84 s on 4 vCPUs (Intel Xeon).", "Our DFT code, r²SCAN DFPT Γ-point phonons, permittivity and Born charges with their ground state (18 atoms, 75 k-points, 192-point k-mesh for the field's response in a reduced basis): 44 min on 16 vCPUs (Intel Xeon).", "pydefect, finite-size charge corrections, 11 runs: 2 to 3 s each on 4 vCPUs, summing to 28 s.", "Its runs, timed or not, include those on the perfect crystal, and the semilocal search for the defect's structures."]}}